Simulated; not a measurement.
{"formula": "Sc2Mg3Zn2", "space_group": "Cmmm", "property": "electric field gradients and quadrupole couplings", "method": {"name": "r²SCAN", "program": "dft", "known_error": "In our tests on 74 crystals, none a known magnet or with a U, 83 quadrupole couplings lay typically 10% from the measured ones, but small ones can be far off, and in four salts with nearly degenerate d orbitals Fe's Mössbauer splittings were mostly 1.6 to 3 times too large."}, "notes": ["The gradients are for atoms at rest. Vzz is the tensor's principal value of largest size. A coupling is the size of eQVzz/h, for the isotope's tabulated quadrupole moment Q (Stone, IAEA, INDC(NDS)-0833, 2021). A site's number counts its element's sites in the structure's order.", "The gradients are those of the magnetic state, whose order, uneven filling of the orbitals or slight distortion can give a site a gradient or an asymmetry that the structure's symmetry forbids. Where it makes a site's atoms differ, the largest is given. An NQR line leaves out the hyperfine field of that order, which would split it."], "caution": "Some of these results are doubtful; see the notes after them.", "structure": {"cell": {"a": 4.279, "b": 20.43, "c": 3.298}, "sites": [["Sc", "4i", 0, 0.1691, 0], ["Mg", "2a", 0, 0, 0], ["Mg", "4j", 0, 0.4197, 0.5], ["Zn", "4j", 0, 0.2842, 0.5]], "relaxed_in": "r²SCAN", "starting_structure": "a calculated one from the Alexandria database"}, "values": {"sites": {"Sc": {"Vzz_1e21_V_per_m2": -2.42, "asymmetry": 0.4, "Vzz_axis": "along c", "isotope": "45Sc", "quadrupole_coupling_size_MHz": 12.9, "highest_NQR_line_MHz": 2.71}, "Mg1": {"Vzz_1e21_V_per_m2": -0.91, "asymmetry": 0.14, "isotope": "25Mg", "quadrupole_coupling_size_MHz": 4.39, "highest_NQR_line_MHz": 1.31}, "Mg2": {"Vzz_1e21_V_per_m2": -0.53, "asymmetry": 0.47, "isotope": "25Mg", "quadrupole_coupling_size_MHz": 2.55, "highest_NQR_line_MHz": 0.736}, "Zn": {"Vzz_1e21_V_per_m2": 4.99, "asymmetry": 0.6, "isotope": "67Zn", "quadrupole_coupling_size_MHz": 14.7, "highest_NQR_line_MHz": 4.16}}}, "ground_state": {"method": "r²SCAN", "program": "dft", "energy_above_hull_meV_per_atom": 39, "magnetic_order": "antiferromagnetic", "kind_of_order_is_decided_in_this_method": false}, "notes_on_the_results": {"notes": ["At Mg1, Mg2 and Zn, a coarser mesh of k-points may change the gradient by up to a quarter, or by 0.04 × 10²¹ V/m² where it is small.", "The remaining notes are on the crystal's structure and ground state.", "The magnetic order is undecided, since the lowest states are too close to rank with confidence. DFT often gives a metal weak moments that the real one lacks, so this one's may not be real."]}, "run_times": {"this_property": ["r²SCAN single point with electric field gradients, 2 runs (14 atoms, spin-polarised): 32 s (324 k-points) and 45 s (660 k-points) on 16 vCPUs (AMD EPYC)."]}}